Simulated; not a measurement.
{"formula": "Pd3AuZn4", "space_group": "P4/mmm", "property": "relaxed structure and formation energy", "method": {"name": "r²SCAN", "program": "dft", "known_error": "On alloys and other crystals with few anions or none in our tests, it missed measured formation enthalpies by 0.05 eV per atom and volumes by 1.5% on average. Its competing phases and elements may have used any of our builds. Put on one zero, their energies agreed within 0.13 meV per atom in nine of ten, but about one magnetic run in fifty ended in another state."}, "notes": ["A learned potential took the relaxation's first steps, and DFT finished it. No distortion of lower symmetry was looked for, except any that an order of spins or orbitals brings, so the crystal may be unstable against one.", "The values with spin–orbit coupling rest on a further run, with no atom moved. All the others leave it out.", "The hull is built from a list of measured and predicted phases of these elements, in the same method. Most of those were relaxed by a learned potential and then loosely by DFT, which in a few left the potential's cell as it was.", "In our tests the cohesive energies of 22 transition metals missed by 0.4 eV per atom on average, and a compound carries its elements' errors in proportion.", "The states at the Fermi level are averaged over about 0.1 eV.", "A label such as Pd1 counts that element's sites, in the structure's order.", "The formation energy is relative to fcc Pd (ferromagnetic in r²SCAN, unlike the real metal; the moments lower that metal by about 10 meV per Pd atom), fcc Au and hcp Zn.", "Our list of phases has no other structure of this formula, so none was compared."], "structure": {"cell": {"a": 2.92, "c": 13.477}, "sites": [["Pd", "1a", 0, 0, 0], ["Pd", "2g", 0, 0, 0.2428], ["Au", "1b", 0, 0, 0.5], ["Zn", "2h", 0.5, 0.5, 0.1216], ["Zn", "2h", 0.5, 0.5, 0.3642]], "relaxed_in": "r²SCAN", "before_relaxation": {"source": "a calculated one from the Alexandria database", "space_group": "P4/mmm", "cell": {"a": 2.945, "c": 13.741}, "sites": [["Pd", "1a", 0, 0, 0], ["Pd", "2g", 0, 0, 0.2425], ["Au", "1b", 0, 0, 0.5], ["Zn", "2h", 0.5, 0.5, 0.1215], ["Zn", "2h", 0.5, 0.5, 0.3639]]}}, "values": {"formation_energy_eV_per_atom": -0.496, "energy_above_hull_meV_per_atom": 8, "cohesive_energy_eV_per_atom": 3.2, "band_gap_eV": 0.0, "states_at_fermi_level_per_eV_per_atom": 0.26, "unenhanced_sommerfeld_coefficient_mJ_per_K2_per_mol_of_atoms": 0.62, "density_g_per_cm3": 11.24, "volume_Å3_per_atom": 14.37, "magnetic_order": "none", "formation_energy_with_spin_orbit_eV_per_atom": -0.497, "band_gap_with_spin_orbit_eV": 0.0, "states_at_fermi_level_with_spin_orbit_per_eV_per_atom": 0.27, "dimensions_of_bonding": 3, "is_polar": false, "nearest_neighbours_Å": {"Pd–Zn": 2.63, "Au–Zn": 2.76}, "neighbours": {"Pd1": "8 Zn at 2.64 Å and 4 Pd at 2.92 Å", "Pd2": "8 Zn at 2.63 Å and 4 Pd at 2.92 Å", "Au": "8 Zn at 2.76 Å and 4 Au at 2.92 Å [cuboctahedron]", "Zn1": "8 Pd (4 at 2.63 and 4 at 2.64 Å) and 4 Zn at 2.92 Å", "Zn2": "4 Pd at 2.63 Å, 4 Au at 2.76 Å and 4 Zn at 2.92 Å"}, "shortest_distances_of_other_pairs_Å": {"Pd–Au": 3.47}, "lowest_mixture_of_other_formulas": [{"formula": "PdZn", "space_group": "P4/mmm", "share_of_atoms": 0.75, "formation_energy_eV_per_atom": -0.596, "structure_is_from": "the Materials Project"}, {"formula": "AuZn", "space_group": "P2_13", "share_of_atoms": 0.25, "formation_energy_eV_per_atom": -0.232, "structure_is_by_analogy": true}], "energy_above_that_mixture_meV_per_atom": 8}, "notes_on_the_results": {"notes": ["The AuZn in the mixture lies 10 meV per atom below a measured form, which is in space group Pm-3m (COD 1510322).", "The relaxed crystal is itself among the listed phases, one from Alexandria.", "No lower state came from starting with parallel spins."]}, "run_times": {"relaxation_and_ground_state": ["The learned potential PET-MAD, first guess at the structure, which DFT may not use (8 atoms): 15 s on 4 vCPUs (AMD EPYC).", "r²SCAN single point, 5 runs (8 atoms): from 7 s (288 k-points, light settings) to 13 s (864 k-points) on 4 vCPUs (AMD EPYC), summing to 54 s.", "r²SCAN relaxation (8 atoms, 324 k-points, 6 steps): 19 s on 4 vCPUs (AMD EPYC).", "r²SCAN relaxation (8 atoms, 864 k-points, 5 steps): 9 s on 16 vCPUs (AMD EPYC).", "r²SCAN single point with band energies (8 atoms, 392 k-points, bands at 198 k-points): 24 s on 4 vCPUs (AMD EPYC).", "r²SCAN single point with density of states (8 atoms, 200 k-points, 1,600-point k-mesh for the density of states): 13 s on 4 vCPUs (AMD EPYC).", "r²SCAN+SOC single point with density of states (8 atoms, 200 k-points, 1,600-point k-mesh for the density of states): 15 s on 16 vCPUs (AMD EPYC).", "Together these used 15 vCPU-minutes."]}}